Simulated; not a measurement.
{"material": "amorphous SiTiO₄ on monolayer WS₂", "family": "amorphous insulators on monolayer channels", "design": {"channel": "WS2", "host": "Si", "guest": "Ti", "share": 0.5, "nitrogen": 0}, "what": "one periodic stack of amorphous SiTiO₄ and monolayer WS₂, with two interfaces", "formula": "Ti20W12H8O84S24Si20", "method": "A stack is periodic, with one perfect trigonal prismatic sheet of 12 formula units between the two faces of a film of the insulator. The film was melted and quenched alone by the learned potential PET-MAD, with every mass set to 25 u, and four hydrogens on each face, which extra anions balance (two H₂O in an oxide). Restraints kept it within 21 Å, the anions apart, and each hydrogen on an anion near its face. That potential, with D3's dispersion, laid the sheet on the film and set the stack's height. Then r²SCAN+rVV10 relaxed its atoms for up to about eight steps at Γ, and r²SCAN at one other k-point lined up the sheet and the film's middle by the potentials at their atoms. The insulator's edges are medians over 6 cells of the glass alone, which PET-MAD quenched and r²SCAN relaxed. They are from PBE0 with 1/ε∞ of exact exchange, in one snapshot of PET-MAD's zero-point and 300 K vibrations. The sheet is cut from the 2H crystal, as r²SCAN+rVV10 relaxes that. Its edges are the free sheet's in HSE06, each moved as spin–orbit coupling moves r²SCAN's. The code is our DFT code, but for the crystal, the spin–orbit shifts and the glass's ε∞, which are VASP's.", "check_against_measurements": {"summary": "This method failed its check, against 20 barriers for holes by photoemission on MoS₂ and WS₂ of one or more layers. A change of insulator was 1.31 eV off (root mean square), where 0.5 was allowed and predicting no change gives 1.28. The values were 1.0 eV off, and the worst, one each of TiO₂ and ZnO, 2.5 eV. Three changes of channel on silica were 0.95 eV off, against 0.57. Six conduction edges by internal photoemission were from 0.4 eV too low to 1.4 eV too high. These figures are from before hydrogen was tethered to the anions in the melt. The channel's gap, which the barrier for electrons subtracts, is unchecked, as are the density, the permittivity and the bonds.", "properties": {}}, "caveats": ["The barriers rest on the dipoles of the film's faces, which the potential and the assumed amount of hydrogen set, and the standard errors leave that out. The potential feels no long-range field, and nothing keeps a film unpolarised. So a stack's barriers are for the film's middle, between faces whose own can differ by 2 eV. An insulator that is grown on a sheet may meet it quite differently, and its screening of the sheet's gap isn't included.", "A stack has a gap if r²SCAN gives it over 0.3 eV at its one k-point. The others are averaged in, and the mean is unsound if they are the majority.", "By our own rule, a cell is partly crystallised if its cations' strongest Bragg peak is over half a perfect crystal's. Glassy ones have 0.15 to 0.4 of it, and some lie between.", "The hybrid's gaps of these glasses can miss those of real films by about 2 eV either way. Silica's is 9.9 eV against a measured 8.9 (Afanas'ev and Stesmans, 2000).", "The quick quench leaves defects in some films, such as molecules of water, or silicon with under four anions."], "against_photoemission": "This very pair wasn't compared. In the check's SiO₂ on monolayer WS₂, the barrier for holes is 0.97 eV above one group's measured value. In the check's SiO₂ on multilayer WS₂, the insulator's conduction edge over the channel's valence edge is 0.59 eV above one group's measured value, and the barrier for holes is 0.85 eV above one group's measured value. This design may miss by another amount.", "this_stack": {"electron_barrier_ev": 0.75, "hole_barrier_ev": 3.74, "r2scan_gap_at_one_k_point_ev": 1.646}, "mean_of_all_stacks": {"electron_barrier_ev": 0.692, "hole_barrier_ev": 3.798, "percent_with_a_gap": 100.0}, "partly_crystallised": false, "strongest_bragg_peak_of_the_cations": 0.198, "closest_pair_across_without_hydrogen": {"atoms": "S–O", "angstrom": 3.07}, "hydrogens_on_no_anion": 0, "oxygens_with_two_or_more_hydrogens": 0, "silicons_with_under_four_anions": 0, "quench_ps": 14.1, "structure_from_learned_potential": {"lattice_angstrom": [[10.97, 0.0, 0.0], [-5.485, 9.5, 0.0], [0.0, 0.0, 27.794]], "sites_fractional": [["W", 0.1398, 0.6616, 0.057], ["S", 0.8061, 0.3284, 0.0015], ["S", 0.8061, 0.3289, 0.1137], ["W", 0.3058, 0.9945, 0.0569], ["S", 0.9722, 0.661, 0.0009], ["S", 0.9727, 0.6618, 0.1129], ["W", 0.1393, 0.161, 0.0569], ["S", 0.806, 0.8288, 0.0009], ["S", 0.8048, 0.8265, 0.1133], ["W", 0.3057, 0.4942, 0.0568], ["S", 0.9705, 0.1599, 0.002], ["S", 0.9732, 0.1617, 0.1136], ["W", 0.4727, 0.8283, 0.0572], ["S", 0.1385, 0.4937, 0.0009], ["S", 0.14, 0.4953, 0.113], ["W", 0.4721, 0.3274, 0.0563], ["S", 0.1389, 0.9947, 0.0007], ["S", 0.1394, 0.9952, 0.1131], ["W", 0.6394, 0.6612, 0.0565], ["S", 0.3048, 0.3277, 0.0003], ["S", 0.3061, 0.3281, 0.1127], ["W", 0.8051, 0.9937, 0.0577], ["S", 0.4727, 0.662, 0.0007], ["S", 0.4727, 0.6607, 0.1125], ["W", 0.6396, 0.1617, 0.0574], ["S", 0.3068, 0.828, 0.0007], ["S", 0.3064, 0.8284, 0.1131], ["W", 0.8054, 0.4944, 0.0571], ["S", 0.4737, 0.1607, 0.0007], ["S", 0.4725, 0.162, 0.113], ["W", 0.9724, 0.8283, 0.057], ["S", 0.64, 0.495, 0.0003], ["S", 0.6372, 0.4941, 0.1122], ["W", 0.9724, 0.3282, 0.0575], ["S", 0.6398, 0.9954, 0.0016], ["S", 0.6386, 0.9945, 0.1138], ["Si", 0.7229, 0.8347, 0.8581], ["O", 0.636, 0.6236, 0.5746], ["O", 0.1616, 0.4184, 0.6714], ["O", 0.064, 0.2366, 0.9005], ["O", 0.6842, 0.6725, 0.8657], ["Si", 0.8018, 0.2192, 0.2886], ["O", 0.4297, 0.138, 0.6489], ["O", 0.5635, 0.7919, 0.3842], ["O", 0.4886, 0.0379, 0.5723], ["O", 0.4013, 0.1933, 0.7647], ["Ti", 0.9328, 0.0752, 0.3453], ["Si", 0.9269, 0.1989, 0.547], ["O", 0.5653, 0.9825, 0.6548], ["Si", 0.7471, 0.6224, 0.7189], ["O", 0.8923, 0.9414, 0.8624], ["Si", 0.3664, 0.2413, 0.6384], ["O", 0.8923, 0.1985, 0.4896], ["O", 0.2757, 0.4481, 0.3842], ["Si", 0.7061, 0.7818, 0.3906], ["Ti", 0.1102, 0.2311, 0.6651], ["O", 0.0565, 0.5957, 0.6522], ["O", 0.5948, 0.1294, 0.819], ["Ti", 0.2035, 0.5188, 0.5407], ["O", 0.166, 0.1627, 0.8154], ["O", 0.2948, 0.4772, 0.2111], ["Si", 0.7295, 0.5491, 0.3451], ["O", 0.7632, 0.128, 0.5687], ["O", 0.6117, 0.6231, 0.2189], ["O", 0.8812, 0.1285, 0.2916], ["O", 0.9964, 0.1049, 0.5588], ["O", 0.6972, 0.2818, 0.7344], ["Ti", 0.0838, 0.7178, 0.6024], ["O", 0.9819, 0.4374, 0.7297], ["O", 0.8351, 0.563, 0.7465], ["O", 0.3702, 0.3587, 0.3136], ["O", 0.387, 0.8544, 0.3159], ["O", 0.7734, 0.6321, 0.6623], ["O", 0.4596, 0.7903, 0.2122], ["Si", 0.1817, 0.9068, 0.4956], ["Ti", 0.3099, 0.2346, 0.4649], ["O", 0.9104, 0.6342, 0.5803], ["O", 0.4317, 0.9517, 0.7408], ["Ti", 0.8553, 0.7441, 0.4857], ["O", 0.5224, 0.7401, 0.7259], ["O", 0.6592, 0.6208, 0.3761], ["Ti", 0.0695, 0.9893, 0.5727], ["Si", 0.4667, 0.0357, 0.4536], ["Ti", 0.7774, 0.2252, 0.8382], ["O", 0.7482, 0.5554, 0.4841], ["O", 0.4976, 0.0285, 0.3972], ["Si", 0.6789, 0.534, 0.2406], ["Ti", 0.4039, 0.8202, 0.6997], ["Ti", 0.427, 0.5254, 0.7113], ["O", 0.6685, 0.8596, 0.8062], ["O", 0.1426, 0.2547, 0.4556], ["O", 0.1935, 0.0625, 0.4986], ["O", 0.1212, 0.182, 0.3452], ["O", 0.4594, 0.5755, 0.6477], ["Si", 0.2733, 0.3089, 0.3618], ["O", 0.4246, 0.6326, 0.2979], ["Ti", 0.6219, 0.3671, 0.4837], ["Ti", 0.7566, 0.0082, 0.6538], ["O", 0.4067, 0.1405, 0.3083], ["Si", 0.445, 0.0067, 0.628], ["O", 0.589, 0.043, 0.4885], ["Ti", 0.2598, 0.2399, 0.7589], ["Ti", 0.4014, 0.7199, 0.3492], ["O", 0.312, 0.4234, 0.7627], ["O", 0.2021, 0.1555, 0.6186], ["O", 0.2431, 0.654, 0.3885], ["O", 0.5796, 0.5203, 0.7299], ["Ti", 0.8647, 0.408, 0.3916], ["O", 0.6394, 0.8635, 0.9009], ["O", 0.6634, 0.2863, 0.5331], ["O", 0.4587, 0.1771, 0.4635], ["Si", 0.4805, 0.5218, 0.5955], ["O", 0.9313, 0.1636, 0.6474], ["O", 0.8963, 0.137, 0.4006], ["Ti", 0.8094, 0.7229, 0.6046], ["Si", 0.6299, 0.1252, 0.54], ["O", 0.31, 0.8582, 0.6449], ["O", 0.184, 0.6571, 0.5635], ["O", 0.8697, 0.5678, 0.3718], ["O", 0.7893, 0.5154, 0.2066], ["O", 0.2523, 0.6523, 0.7152], ["Si", 0.4843, 0.3091, 0.3033], ["Si", 0.8406, 0.4198, 0.7543], ["O", 0.7605, 0.6077, 0.2905], ["O", 0.3381, 0.2469, 0.3997], ["O", 0.4567, 0.3844, 0.4907], ["O", 0.764, 0.8682, 0.6294], ["O", 0.0181, 0.8702, 0.6226], ["O", 0.0953, 0.1515, 0.7215], ["O", 0.8932, 0.8426, 0.5415], ["O", 0.4646, 0.3651, 0.6017], ["Si", 0.2056, 0.5163, 0.4197], ["Ti", 0.5292, 0.1412, 0.7603], ["Ti", 0.0095, 0.1249, 0.8464], ["O", 0.7836, 0.2028, 0.9032], ["Si", 0.1076, 0.5236, 0.6912], ["Si", 0.9921, 0.2362, 0.444], ["O", 0.6368, 0.1067, 0.2975], ["O", 0.3125, 0.9068, 0.4691], ["O", 0.7725, 0.8115, 0.444], ["O", 0.8523, 0.3248, 0.3347], ["Ti", 0.4805, 0.037, 0.3326], ["O", 0.8286, 0.8861, 0.353], ["O", 0.2443, 0.5459, 0.4751], ["O", 0.0383, 0.3619, 0.5587], ["O", 0.8469, 0.3996, 0.8123], ["O", 0.3411, 0.3123, 0.6864], ["O", 0.0288, 0.4006, 0.4214], ["O", 0.5543, 0.372, 0.2511], ["O", 0.8351, 0.2951, 0.2373], ["O", 0.782, 0.7709, 0.743], ["O", 0.8924, 0.168, 0.814], ["O", 0.0367, 0.7949, 0.4689], ["O", 0.749, 0.9855, 0.7196], ["Ti", 0.4502, 0.6306, 0.234], ["O", 0.1695, 0.8854, 0.5541], ["O", 0.7258, 0.334, 0.432], ["Si", 0.683, 0.8411, 0.7494], ["O", 0.614, 0.3809, 0.3419], ["O", 0.3526, 0.5099, 0.5631], ["H", 0.4476, 0.8526, 0.2336], ["H", 0.818, 0.3712, 0.2291], ["H", 0.2542, 0.3877, 0.2272], ["H", 0.8576, 0.5906, 0.1866], ["H", 0.8745, 0.2282, 0.917], ["H", 0.6627, 0.9595, 0.9063], ["H", 0.1555, 0.3186, 0.9039], ["H", 0.7317, 0.6385, 0.8455]]}, "structure_after_r2scan": {"lattice_angstrom": [[10.97, 0.0, 0.0], [-5.485, 9.5, 0.0], [0.0, 0.0, 27.794]], "sites_fractional": [["W", 0.1127, 0.6579, 0.0564], ["S", 0.778, 0.325, 0.0006], ["S", 0.7782, 0.325, 0.1134], ["W", 0.2782, 0.991, 0.0565], ["S", 0.9451, 0.6581, 0.0001], ["S", 0.9463, 0.6593, 0.1121], ["W", 0.1113, 0.1576, 0.0566], ["S", 0.7785, 0.8252, 0.0001], ["S", 0.778, 0.8236, 0.1133], ["W", 0.2781, 0.491, 0.0566], ["S", 0.943, 0.1566, 0.0011], ["S", 0.945, 0.1579, 0.1135], ["W", 0.4451, 0.8246, 0.0568], ["S", 0.1112, 0.4904, 0.0001], ["S", 0.112, 0.4915, 0.1132], ["W", 0.4448, 0.3242, 0.0562], ["S", 0.1118, 0.9917, 0.9998], ["S", 0.1118, 0.9914, 0.113], ["W", 0.6119, 0.6578, 0.0563], ["S", 0.2778, 0.3244, 1.0], ["S", 0.2784, 0.324, 0.1128], ["W", 0.7775, 0.9905, 0.0572], ["S", 0.4449, 0.6581, 0.0001], ["S", 0.4455, 0.6573, 0.1128], ["W", 0.6118, 0.1581, 0.057], ["S", 0.279, 0.8246, 0.0], ["S", 0.2784, 0.8246, 0.1131], ["W", 0.7778, 0.4911, 0.0566], ["S", 0.4454, 0.1574, 0.0], ["S", 0.4445, 0.158, 0.1131], ["W", 0.9451, 0.8256, 0.0564], ["S", 0.6118, 0.4912, 0.9997], ["S", 0.6103, 0.4904, 0.1125], ["W", 0.9446, 0.3247, 0.057], ["S", 0.6117, 0.9917, 0.0007], ["S", 0.6112, 0.9913, 0.1136], ["Si", 0.729, 0.8375, 0.8579], ["O", 0.6448, 0.6212, 0.5736], ["O", 0.1719, 0.4181, 0.6718], ["O", 0.0685, 0.241, 0.8998], ["O", 0.688, 0.6747, 0.8649], ["Si", 0.8164, 0.233, 0.2903], ["O", 0.4372, 0.1357, 0.6491], ["O", 0.5713, 0.8004, 0.385], ["O", 0.4974, 0.04, 0.572], ["O", 0.4105, 0.1927, 0.7643], ["Ti", 0.9407, 0.0739, 0.3445], ["Si", 0.9349, 0.1983, 0.5465], ["O", 0.5742, 0.9811, 0.654], ["Si", 0.7555, 0.6204, 0.7188], ["O", 0.8987, 0.9428, 0.8624], ["Si", 0.3748, 0.2396, 0.6381], ["O", 0.8979, 0.1958, 0.4893], ["O", 0.2684, 0.435, 0.3839], ["Si", 0.7106, 0.784, 0.3903], ["Ti", 0.12, 0.2301, 0.6654], ["O", 0.0662, 0.5937, 0.6518], ["O", 0.6018, 0.1276, 0.8187], ["Ti", 0.2136, 0.5192, 0.5396], ["O", 0.1746, 0.1623, 0.8161], ["O", 0.288, 0.484, 0.2134], ["Si", 0.7302, 0.5505, 0.3459], ["O", 0.7722, 0.1302, 0.5688], ["O", 0.607, 0.6233, 0.2214], ["O", 0.8951, 0.1413, 0.293], ["O", 0.002, 0.1025, 0.5587], ["O", 0.7071, 0.2802, 0.7344], ["Ti", 0.0942, 0.7166, 0.6023], ["O", 0.9917, 0.436, 0.7299], ["O", 0.8455, 0.5622, 0.7457], ["O", 0.3756, 0.3597, 0.3143], ["O", 0.3983, 0.8652, 0.3144], ["O", 0.7813, 0.6308, 0.6618], ["O", 0.4579, 0.7936, 0.2156], ["Si", 0.1901, 0.9075, 0.4957], ["Ti", 0.3178, 0.2368, 0.4654], ["O", 0.921, 0.6333, 0.5803], ["O", 0.4423, 0.9505, 0.74], ["Ti", 0.8641, 0.7472, 0.4846], ["O", 0.5322, 0.7386, 0.7251], ["O", 0.6576, 0.6208, 0.3768], ["Ti", 0.0774, 0.9885, 0.5728], ["Si", 0.4758, 0.0383, 0.4541], ["Ti", 0.7862, 0.2237, 0.8374], ["O", 0.7598, 0.5586, 0.4841], ["O", 0.5041, 0.03, 0.3977], ["Si", 0.6796, 0.5369, 0.241], ["Ti", 0.4138, 0.8184, 0.6994], ["Ti", 0.4362, 0.5227, 0.7112], ["O", 0.6775, 0.8617, 0.8051], ["O", 0.1484, 0.2526, 0.4568], ["O", 0.2016, 0.0631, 0.4994], ["O", 0.1296, 0.1674, 0.3453], ["O", 0.4703, 0.5747, 0.6475], ["Si", 0.2768, 0.3023, 0.3618], ["O", 0.4278, 0.6347, 0.3008], ["Ti", 0.6302, 0.3701, 0.4841], ["Ti", 0.7664, 0.0079, 0.6532], ["O", 0.4105, 0.1415, 0.308], ["Si", 0.4539, 0.0055, 0.6276], ["O", 0.5991, 0.0457, 0.4886], ["Ti", 0.2671, 0.237, 0.7598], ["Ti", 0.4103, 0.7315, 0.3492], ["O", 0.3196, 0.421, 0.7618], ["O", 0.2107, 0.1538, 0.6183], ["O", 0.2491, 0.6519, 0.3876], ["O", 0.5883, 0.5167, 0.7297], ["Ti", 0.8741, 0.4184, 0.3936], ["O", 0.6423, 0.8678, 0.8988], ["O", 0.6737, 0.2896, 0.5333], ["O", 0.4671, 0.1789, 0.4651], ["Si", 0.4895, 0.5204, 0.5952], ["O", 0.9414, 0.1627, 0.6468], ["O", 0.9073, 0.139, 0.3996], ["Ti", 0.8174, 0.7209, 0.6044], ["Si", 0.6393, 0.1282, 0.5401], ["O", 0.3191, 0.856, 0.6438], ["O", 0.1941, 0.6577, 0.5622], ["O", 0.8713, 0.5743, 0.3737], ["O", 0.7905, 0.5215, 0.2067], ["O", 0.2603, 0.6528, 0.7157], ["Si", 0.4894, 0.3105, 0.3033], ["Si", 0.8501, 0.4189, 0.7546], ["O", 0.761, 0.6083, 0.2914], ["O", 0.347, 0.2471, 0.4005], ["O", 0.4661, 0.388, 0.4904], ["O", 0.7731, 0.8678, 0.628], ["O", 0.0261, 0.8696, 0.6227], ["O", 0.1042, 0.1489, 0.7215], ["O", 0.902, 0.8408, 0.5414], ["O", 0.472, 0.3628, 0.601], ["Si", 0.2115, 0.5144, 0.4191], ["Ti", 0.5389, 0.1401, 0.7605], ["Ti", 0.017, 0.1265, 0.8469], ["O", 0.7938, 0.1996, 0.9017], ["Si", 0.1169, 0.5227, 0.6916], ["Si", 0.9993, 0.2367, 0.4439], ["O", 0.6511, 0.1212, 0.2995], ["O", 0.3221, 0.9084, 0.4698], ["O", 0.7819, 0.8158, 0.4432], ["O", 0.8662, 0.3375, 0.3369], ["Ti", 0.4913, 0.0461, 0.3329], ["O", 0.8311, 0.8844, 0.3514], ["O", 0.2567, 0.5468, 0.4741], ["O", 0.0483, 0.3615, 0.5574], ["O", 0.8566, 0.4, 0.8125], ["O", 0.3499, 0.3113, 0.6858], ["O", 0.0346, 0.4018, 0.4235], ["O", 0.559, 0.3729, 0.2514], ["O", 0.8517, 0.3118, 0.2396], ["O", 0.7908, 0.77, 0.7419], ["O", 0.9023, 0.1683, 0.8123], ["O", 0.0461, 0.7969, 0.4682], ["O", 0.7584, 0.9847, 0.7185], ["Ti", 0.4469, 0.6325, 0.2357], ["O", 0.1767, 0.884, 0.5542], ["O", 0.7316, 0.3355, 0.4324], ["Si", 0.6922, 0.8401, 0.7488], ["O", 0.6178, 0.3813, 0.3427], ["O", 0.3614, 0.5095, 0.5629], ["H", 0.4423, 0.8523, 0.2379], ["H", 0.8278, 0.3816, 0.229], ["H", 0.2512, 0.3856, 0.2201], ["H", 0.8568, 0.5952, 0.1857], ["H", 0.8847, 0.2283, 0.9165], ["H", 0.6686, 0.9642, 0.9056], ["H", 0.1637, 0.3067, 0.9095], ["H", 0.7545, 0.6479, 0.8542]]}, "definitions": "The barrier for holes is the channel's valence edge less the insulator's, and that for electrons is the insulator's conduction edge less the channel's. By our own rule, the glass's valence edge passes over one filled level for every 20 anions, which in oxides usually puts it 0.2 to 0.7 eV under the highest, and with nitrogen can put it further. Its conduction edge passes over up to as many empty levels that are spread over fewer than ten atoms.", "run_times": ["r²SCAN and HSE06 on the channel in our DFT code, 2 runs (3 to 12 atoms): 22 to 28 s each on 16 vCPUs (AMD EPYC, Intel Xeon).", "melt, quench and vibrations of the glass with PET-MAD, 6 runs (108 atoms): 1,523 to 1,794 s each on 4 vCPUs (AMD EPYC).", "r²SCAN relaxation of the glass in our DFT code, 6 runs (108 atoms): 120 to 545 s each on 16 vCPUs (AMD EPYC, Intel Xeon).", "levels of the glass in our DFT code, once with HSE06 and twice with dielectric-dependent PBE0, 6 runs (108 atoms): 301 to 599 s each on 16 vCPUs (AMD EPYC, Intel Xeon).", "melt and quench of the film with PET-MAD, 16 runs (132 atoms): 2,053 to 3,005 s each on 4 vCPUs (AMD EPYC).", "relaxation of the sheet on the film with PET-MAD and D3, 16 runs (168 atoms): 246 to 609 s each on 4 vCPUs (AMD EPYC, Intel Xeon).", "r²SCAN+rVV10 relaxation of the stack in our DFT code, 16 runs (168 atoms): 70 to 184 s each on 16 vCPUs (AMD EPYC, Intel Xeon)."]}